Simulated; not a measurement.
{"formula": "Ti2In5", "space_group": "P4/mbm", "property": "altermagnetism and spin splitting", "method": {"name": "r²SCAN", "program": "The DFT code and BoltzTraP2 26.3.1", "known_error": "Its classing of a given order agreed with a second analysis for all 137 antiferromagnets in our tests, and r²SCAN overstated the largest splitting by 40% in the one metal that we set against photoemission (Yang et al., arXiv:2405.12575)."}, "notes": ["A mean splitting is over a k-mesh with points where symmetry allows no splitting, which in our tests made it typically 5% too low, and can hide most of a small one.", "The search can miss an order that alternates from cell to cell, which would be no altermagnet. In our tests on 166 altermagnets that such a search had put below all other sorts of order, a missed one cut that lead by over 25% in a quarter of them, and lay below the altermagnet in two.", "The remaining notes are on the crystal's structure and ground state.", "r²SCAN can give a metal moments that are too large, or that the real one lacks, and can choose the wrong order."], "structure": {"cell": {"a": 10.026, "c": 3.004}, "sites": [["Ti", "4g", 0.1798, 0.6798, 0], ["In", "2c", 0, 0.5, 0.5], ["In", "8j", 0.064, 0.207, 0.5]], "relaxed_in": "r²SCAN", "starting_structure": "a measured one from the Crystallography Open Database"}, "values": {"is_altermagnet": true, "largest_spin_moment_within_a_sphere_μB": 0.81, "wave_type": "d", "mean_splitting_in_the_top_1_eV_of_filled_states_eV": 0.04, "mean_splitting_in_the_bottom_1_eV_of_empty_states_eV": 0.042, "largest_splitting_in_those_filled_states_eV": 0.251, "largest_spin_polarisation_of_a_current_percent": 11, "is_clearly_below_other_sorts_of_order": null, "best_other_order_less_best_altermagnet_meV_per_magnetic_atom": 5.5}, "ground_state": {"method": "r²SCAN", "program": "dft", "energy_above_hull_meV_per_atom": 0, "magnetic_order": "antiferromagnetic"}, "notes_on_the_results": {"notes": ["In the calculated order, spins are parallel out to 5.10 Å, and opposed in all of the Ti–Ti pairs at 5.21 Å and in none at 5.92 Å. The real crystal's pattern can be another.", "It is an altermagnet, of d-wave type. No translation or inversion takes one spin's atoms to the other's, but a fourfold rotation does. So the two spins' bands are split, with a sign that changes across two surfaces through Γ. Of the orders that were searched, the best that isn't an altermagnet lies 5.5 meV per Ti higher.", "The splittings leave out spin–orbit coupling, and are between each band and the same band of the other spin at its k-point. The largest splitting found in the top 1 eV of the filled states is 0.25 eV, between −0.01 and +0.24 eV from the Fermi level, at a point near k = (0.3, 0.3, 0.32). Bands are paired in order of energy, which understates a splitting where they cross. By BoltzTraP2, at 300 K and with one relaxation time for both spins, a current is polarised by up to 11%, one way along [1 1 0] and the other way along [1 −1 0]. Here k is in the reciprocal axes of the conventional cell."]}, "run_times": {"this_property": ["BoltzTraP2, band interpolation and Boltzmann transport for one spin (14 atoms, 9 bands, 135 irreducible k-points): 3 s on 16 vCPUs (AMD EPYC)."]}}